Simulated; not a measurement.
{"formula": "MgZr2N", "space_group": "R3m", "property": "electric field gradients and quadrupole couplings", "method": {"name": "r²SCAN", "program": "dft", "known_error": "In our tests on 74 crystals, 83 quadrupole couplings of various elements lay typically 10% from the measured ones, and within 25% four times in five, though small ones can be far off."}, "notes": ["The gradients are for atoms at rest. Vzz is the tensor's principal value of largest size. A coupling is the size of eQVzz/h, for the isotope's tabulated quadrupole moment Q (Stone, IAEA, INDC(NDS)-0833, 2021). A site's number counts its element's sites in the structure's order."], "caution": "Some of these results are doubtful; see the notes after them.", "values": {"sites": {"Mg": {"Vzz_1e21_V_per_m2": -2.19, "asymmetry": 0.0, "isotope": "25Mg", "quadrupole_coupling_size_MHz": 10.5, "highest_NQR_line_MHz": 3.15}, "Zr1": {"Vzz_1e21_V_per_m2": 5.06, "asymmetry": 0.0, "isotope": "91Zr", "quadrupole_coupling_size_MHz": 21.5, "highest_NQR_line_MHz": 6.46}, "Zr2": {"Vzz_1e21_V_per_m2": 5.86, "asymmetry": 0.0, "isotope": "91Zr", "quadrupole_coupling_size_MHz": 24.9, "highest_NQR_line_MHz": 7.48}, "N": {"Vzz_1e21_V_per_m2": -0.29, "asymmetry": 0.0, "Vzz_axis": "along c", "isotope": "14N", "quadrupole_coupling_size_MHz": 0.141, "highest_NQR_line_MHz": 0.106}}}, "structure": {"cell": {"a": 3.296, "c": 23.172}, "sites": [["Mg", "3a", 0, 0, 0], ["Zr", "3a", 0, 0, 0.2188], ["Zr", "3a", 0, 0, 0.4471], ["N", "3a", 0, 0, 0.8324]], "relaxed_in": "r²SCAN", "starting_structure": "a calculated one from the Alexandria database"}, "ground_state": {"method": "r²SCAN", "program": "dft", "energy_above_hull_meV_per_atom": 74, "magnetic_order": "none"}, "notes_on_the_results": {"notes": ["By Löwdin's projections, N's p orbital along the axis of Vzz holds 1.40 electrons, and the two across it 1.39 each on average. These counts move charge from anions to cations, so they compare only between sites with like neighbours, and to about 0.03 electron. In our tests an imbalance of under 0.2 electron followed the gradient poorly.", "At Mg, Zr1 and Zr2, a coarser mesh of k-points may change the gradient by up to a quarter, or by 0.04 × 10²¹ V/m² where it is small."]}, "run_times": {"this_property": ["r²SCAN single point with electric field gradients, 2 runs (4 atoms): 10 s (6,272 k-points) and 27 s (15,125 k-points) on 16 vCPUs (AMD EPYC).", "r²SCAN single point (4 atoms, 3,200 k-points): 30 s on 4 vCPUs (AMD EPYC).", "Together these used 12 vCPU-minutes."]}}